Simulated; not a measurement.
{"formula": "YFeTeO6", "space_group": "P-31c", "property": "lattice thermal conductivity", "of": {"temperature_K": 300}, "method": {"name": "the phonons' Boltzmann equation with three-phonon, four-phonon and isotope scattering but none by spins, and wave-like tunnelling between branches, on forces from r²SCAN+U", "program": "The DFT code, phono3py 4.13 and FourPhonon 1.3, with our own scripts for the force constants", "known_error": "In our test of r²SCAN near 300 K on 44 crystals that are bonded in three dimensions, it lay typically 13% above single crystals' measured values and 50% above polycrystals', and one in ten was off by a factor of 2. None of those was a metal or a magnet, or held hydrogen."}, "notes": ["The crystal is taken as perfectly ordered, and any mixing of its elements on one kind of site, as in a solid solution, would usually lower the conductivity, and greatly if their masses differ widely.", "The conductivity is a mean over directions, for the perfect lattice as it is at 0 K, whether or not that survives to this temperature.", "The force constants were fitted to the forces in 40 randomly displaced supercells, with Born charges found by perturbation theory with PBEsol+U, on the crystal as relaxed in that, with a U of 3.5 eV on Fe.", "The strongest bonds set the cubic forces' share, which says little of a loosely held atom.", "The carriers' medians are weighted by the heat that each mode carries, and that of the free path needn't be the product of the other two. These medians follow whichever modes still carry the heat, so more scattering can raise them.", "Branches are counted from the lowest at each wavevector.", "The phonons' mesh has 405 wavevectors, and a listed mode's share of the heat is that of all its equivalent wavevectors together. The modes nearest Γ also stand for the longer waves that the mesh misses, so their shares, and those of the lowest frequencies, depend on the mesh.", "Tunnelling between branches is in the conductivity, and is left out of the shares of the heat and of the medians.", "The heat capacity and the diffusivity too are the vibrations' alone.", "Wavevectors q are in the reciprocal axes of the conventional cell.", "The values leave out spin–orbit coupling.", "The remaining notes are on the crystal's structure and ground state.", "In our tests on oxides, the gap in r²SCAN with a U missed measured ones by 0.5 eV on average, and was about as often too wide as too narrow.", "r²SCAN+U can choose the wrong magnetic order, or give one to a crystal that really has none."], "values": {"conductivity_W_per_m_K": 9.5, "conductivity_by_axis_W_per_m_K": {"a": 10, "b": 10, "c": 8.3}, "isotopically_pure_conductivity_W_per_m_K": 9.5, "conductivity_in_100_nm_grains_W_per_m_K": 5.9, "conductivity_by_axis_within_one_100_nm_grain_W_per_m_K": {"a": 6.2, "b": 6.2, "c": 5.3}, "frequency_below_which_heat_is_carried_in_100_nm_grains_cm-1": {"50%": 89, "90%": 225}, "percent_of_heat_by_the_lowest_three_branches_in_100_nm_grains": 58, "lattice_thermal_diffusivity_mm2_per_s": 3.8, "isochoric_heat_capacity_MJ_per_m3_K": 2.48, "heat_carriers": {"median_free_path_nm": 46, "median_speed_km_per_s": 3.3, "median_lifetime_ps": 13, "percent_of_heat_capacity_that_carries_half_the_heat": 1.1}, "frequency_below_which_heat_is_carried_cm-1": {"50%": 72, "90%": 166}, "percent_of_heat_by_frequency_cm-1": {"0 to 50": 22, "50 to 75": 33, "75 to 100": 18, "100 to 125": 11, "125 to 150": 4, "150 to 175": 2, "175 to 200": 2, "200 to 225": 1, "225 to 250": 2, "over 250": 5}, "percent_of_heat_by_branch": {"1": 27, "2": 21, "3": 23, "4": 6, "5": 8, "6": 3, "7 to 54": 13}, "modes_that_carry_the_most_heat": [{"branch": 3, "at": "q = (1/9, 0, 0)", "equivalent_wavevectors": 6, "frequency_cm-1": 60, "speed_km_per_s": 7.0, "lifetime_ps": 31, "percent_of_heat": 8.6}, {"branch": 1, "at": "q = (1/9, 0, 1/5)", "equivalent_wavevectors": 12, "frequency_cm-1": 37, "speed_km_per_s": 3.4, "lifetime_ps": 65, "percent_of_heat": 6.8}, {"branch": 3, "at": "q = (1/9, 0, 1/5)", "equivalent_wavevectors": 12, "frequency_cm-1": 73, "speed_km_per_s": 6.5, "lifetime_ps": 14, "percent_of_heat": 5.3}, {"branch": 2, "at": "q = (1/9, 0, 1/5)", "equivalent_wavevectors": 12, "frequency_cm-1": 39, "speed_km_per_s": 4.0, "lifetime_ps": 29, "percent_of_heat": 4.3}, {"branch": 1, "at": "q = (1/9, 0, 0)", "equivalent_wavevectors": 6, "frequency_cm-1": 26, "speed_km_per_s": 3.1, "lifetime_ps": 66, "percent_of_heat": 3.6}, {"branch": 3, "at": "q = (0, 0, 1/5)", "equivalent_wavevectors": 2, "frequency_cm-1": 40, "speed_km_per_s": 5.7, "lifetime_ps": 62, "percent_of_heat": 3.4}, {"branch": 2, "at": "q = (1/9, 0, 0)", "equivalent_wavevectors": 6, "frequency_cm-1": 35, "speed_km_per_s": 4.2, "lifetime_ps": 24, "percent_of_heat": 2.4}, {"branch": 5, "at": "q = (1/9, 0, 2/5)", "equivalent_wavevectors": 12, "frequency_cm-1": 97, "speed_km_per_s": 5.3, "lifetime_ps": 8.8, "percent_of_heat": 1.8}], "heat_capacity_weighted_anharmonic_linewidth_percent_of_frequency": 1.3, "cubic_forces_at_classical_thermal_displacements_percent_of_harmonic": 14, "four_phonon_percent_of_heat_carrying_phonons_scattering": 3, "tunnelling_percent_of_conductivity": 4}, "structure": {"cell": {"a": 5.164, "c": 9.707}, "sites": [["Y", "2b", 0, 0, 0], ["Fe", "2c", "1/3", "2/3", 0.25], ["Te", "2d", "2/3", "1/3", 0.25], ["O", "12i", 0.0146, 0.3679, 0.6393]], "relaxed_in": "r²SCAN+U (U = 2.5 eV on Fe)", "starting_structure": "a guess, made by putting other elements into another crystal's structure, and relaxing or resizing it with learned potentials"}, "ground_state": {"method": "r²SCAN+U", "program": "dft", "energy_above_hull_meV_per_atom": 0, "magnetic_order": "antiferromagnetic"}, "notes_on_the_results": {"notes": ["The forces are those of the antiferromagnetic state that was calculated, at 0 K. Its spins then have less symmetry than the crystal, so the fit averages the force constants over their domains, and misses the harmonic forces by 0.9%. Heat that the spins carry is left out, and so is their scattering of phonons. That scattering would lower the lattice's part, above all where the spins are disordered. In our test at 300 K, MnF₂, MnO and MnTe, and NiO and Fe₂O₃ with a U, came out at 0.7 to 1.4 times their measured conductivities, but Cr₂O₃ at 3.4 times.", "The conductivity would be 3% higher without four-phonon scattering, and 1% higher in the relaxation-time approximation.", "Our own correction for the longest sound waves, which phono3py's mesh samples poorly, gives 14% of the conductivity.", "The grains' walls are taken to scatter every phonon. The conductivity in grains includes 0.36 W/(m K) of tunnelling, which was calculated again with the walls' scattering added to the modes' widths. The values by axis within one grain include tunnelling.", "Tunnelling isn't calculated again for the mean values without four-phonon scattering and with one isotope of each element, but is held at 0.36 W/(m K).", "By the fitted force constants, the lowest optical mode at Γ is 106 cm⁻¹, moving the atoms mostly perpendicular to c, with 47% of its kinetic energy on Te, 31% on O and 22% on Fe; and the lowest mode of the waves that double the cell, at M, is 61 cm⁻¹, with 48% of its kinetic energy on Y, 21% on Te, 17% on Fe and 14% on O. A mode can be low because its atoms are heavy, so these shares needn't show which atom is held most loosely.", "A separate calculation of its harmonic spectrum, by frozen waves, found no imaginary mode at its own wavevectors."]}, "run_times": {"this_property": ["Drawing of randomly displaced supercells: 3 s on 4 vCPUs (AMD EPYC).", "r²SCAN+U single point, 44 runs (spin-polarised): from 24 s (108 atoms, 3 k-points) to 90 s (180 atoms, 4 k-points) on 16 vCPUs (AMD EPYC), summing to 36 min.", "PBEsol+U single point (36 atoms, 24 k-points, spin-polarised): 29 s on 4 vCPUs (AMD EPYC).", "PBEsol+U single point (36 atoms, 90 k-points, spin-polarised): 28 s on 16 vCPUs (AMD EPYC).", "PBEsol+U relaxation (36 atoms, 24 k-points, spin-polarised, 5 steps): 22 s on 16 vCPUs (AMD EPYC).", "PBEsol+U single point with band energies, 3 runs (36 atoms, 90 k-points, spin-polarised): from 49 s (bands at 47 k-points) to 57 s (bands at 59 k-points) on 16 vCPUs (AMD EPYC), summing to 2.7 min.", "PBEsol+U DFPT permittivity and Born charges with their ground state (36 atoms, 45 k-points, further k-points of its own for the field's response, spin-polarised): 3.2 min on 16 vCPUs (AMD EPYC).", "phono3py and FourPhonon, phonon Boltzmann transport with three-phonon scattering and randomly sampled four-phonon processes, after a fit of force constants to given forces (18 atoms, 405 three-phonon q-points): 3.1 min on 16 vCPUs (AMD EPYC).", "Together these used 12 vCPU-hours."]}}